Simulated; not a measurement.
{"material": "amorphous H₃₂N₃₁B₂₂Si₁₅ at 1.967 g/cm³", "nominal_atomic_percent": {"B": 22.0, "H": 32.0, "N": 31.0, "Si": 15.0}, "how_its_cells_were_made": "Learned potentials (NEPs) cooled 6 melts of about 130 atoms (starting temperature 3200 to 4000 K) at 6.9 to 34 K/ps, at the stated density. Of several coolings of each, the amorphous one of lowest energy was annealed by the learned potential PET-MAD. The amorphous ones were 6 from the NEP fitted to PBEsol. VASP, in r²SCAN+rVV10 without spin, then relaxed each glass's atoms at 0 K. Springs hindered gas molecules from forming while it was hot. The density is an input. So fast a quench leaves far more dangling bonds than a real film has, and the composition may really crystallise or unmix.", "remarks": ["Some of these results are doubtful; see the notes after them."], "cells": 6, "density": {"method": "It's an input.", "g_per_cm3": 1.97}, "pressure": {"method": "The static pressure at that density, in r²SCAN+rVV10 by our DFT code.", "known_error": "It was within 1.5 GPa of VASP's in 19 films. It depends on the quench, and isn't a prediction of a deposited film's stress.", "gpa": 2.1}, "thermal_conductivity": {"method": "Calculated by the harmonic theory of Allen and Feldman, in r²SCAN+rVV10 without spin, by our plane-wave PAW DFT code. That relaxed each cell's atoms again at its volume, to 0.003 eV/Å, and found its force constants by perturbation theory, at 500 eV and the k-point (¼, ¼, ¼). They were interpolated to 4×4×4 wavevectors, with the long-ranged forces of the Born charges. A mode's diffusivity sums its couplings to the others by the heat flux, and we gave that sum's delta function a Gaussian's standard deviation of 1.9 to 2.1 meV, which is four spacings of the lower half of the modes. The modes have Bose–Einstein statistics, and the structure is frozen at every temperature. Anharmonicity, the long free paths of sound waves, any electrons' heat and a film's interfaces are left out.", "known_error": "It failed its check, and can read far too low. For 17 films of silicon nitride, silicon and carbon at room temperature, it gave a median 0.7 of the measured value, and 0.4 to 1.0 for eight in ten. It told them apart no better than one constant does. Hydrogenated silicon came out at a third of the measured value, and a bulk diamond-like carbon at under a tenth. Three carbon films read 0.8 to 1.5 at room temperature, and 0.4 to 0.9 at 100 K.", "numerical_tests": "In tests on ten networks' cells, more k-points moved the value at 300 K by 1% or less, and the Born charges' forces by up to 3%. Twice the atoms raised silicon's by 11%. VASP's force constants, with our own sum, agreed within about 1% in one cell.", "at_300_k_w_per_m_k": 0.758, "its_standard_error_over_the_cells": 0.02, "by_cell_at_300_k_w_per_m_k": {"1": 0.754, "2": 0.79, "3": 0.83, "4": 0.655, "5": 0.759, "6": 0.76}, "thermal_diffusivity_at_300_k_mm2_per_s": 0.416, "by_temperature_w_per_m_k": {"100 K": 0.32, "150 K": 0.47, "200 K": 0.588, "250 K": 0.682, "300 K": 0.758, "400 K": 0.871, "500 K": 0.947, "600 K": 1.0}}, "minimum_thermal_conductivity": {"method": "Cahill and Pohl's formula, for comparison, with the speeds of sound from Voigt's averages of VASP's r²SCAN+rVV10 elastic constants. For those a learned potential proposed how the ions follow a strain.", "known_error": "For 17 films, the value at 300 K was a median 0.75 of the measured one, and 0.55 to 1.5 for eight in ten. It told them apart no better than one constant does.", "longitudinal_and_transverse_speeds_km_per_s": [7.51, 4.23], "at_300_k_w_per_m_k": 1.5, "at_high_temperature_w_per_m_k": 2.0}, "thermodynamics": {"method": "Our harmonic sums over the same r²SCAN+rVV10 modes of our DFT code, at constant volume.", "known_error": "They weren't checked against measurements. They leave out anharmonicity, expansion, the glass transition and the configurational entropy.", "heat_capacity_j_per_g_k": {"100 K": 0.251, "150 K": 0.427, "200 K": 0.601, "250 K": 0.769, "300 K": 0.926, "400 K": 1.19, "500 K": 1.39, "600 K": 1.54}, "vibrational_entropy_at_300_k_j_per_k_and_mole_of_atoms": 8.26, "zero_point_energy_mev_per_atom": 166.0}, "vibrations": {"method": "Our sums over the same harmonic r²SCAN+rVV10 modes and Allen–Feldman diffusivities of our DFT code, with the cells pooled. A participation ratio is 1 where all atoms share a mode's energy equally.", "known_error": "They weren't checked against measurements. In four cells of various glasses, VASP's wavenumbers agreed within about 5 cm⁻¹ (root mean square). So small a cell describes the lowest band poorly, and overstates a localised mode's participation ratio.", "columns": ["per cent of the modes", "their mean diffusivity in mm²/s", "per cent of the conductivity at 300 K", "their mean participation ratio at Γ", "per cent of the infrared intensity at Γ, by the Born charges of every cell"], "by_wavenumber_per_cm": {"0 to 200": [8.7, 0.749, 36.4, 0.25, 0.2], "200 to 400": [15.2, 0.474, 35.1, 0.33, 1.4], "400 to 600": [11.7, 0.347, 15.1, 0.31, 3.3], "600 to 800": [14.9, 0.205, 7.5, 0.24, 10.4], "800 to 1000": [16.5, 0.157, 3.8, 0.19, 21.4], "1000 to 1200": [11.2, 0.112, 1.1, 0.14, 16.7], "1200 to 1400": [8.9, 0.187, 0.7, 0.14, 31.8], "1400 to 1600": [2.0, 0.2, 0.1, 0.09, 4.6], "1600 to 1800": [0.1, 0.001, 0.0, 0.01, 0.2], "1800 to 2000": [0.3, 0.008, 0.0, 0.01, 0.7], "2000 to 2200": [0.8, 0.005, 0.0, 0.01, 1.0], "2200 to 2400": [5.7, 0.005, 0.0, 0.01, 4.2], "2400 to 2600": [1.9, 0.003, 0.0, 0.01, 2.2], "2600 to 2800": [1.5, 0.002, 0.0, 0.01, 1.3], "3200 to 3400": [0.1, 0.0, 0.0, 0.01, 0.1], "3400 to 3600": [0.3, 0.0, 0.0, 0.01, 0.2]}}, "dielectric_response": {"method": "Perturbation theory in r²SCAN+rVV10 by our DFT code, on a shifted 2×2×2 mesh, with the ions' part from the harmonic modes at Γ. One soft mode can dominate that part in a cell, so these are medians over every cell.", "known_error": "These weren't checked against measurements, and defect levels in a quenched cell's gap can inflate them. In 16 cells the electronic constant was a median 7% above that of a method in VASP, and the static one 11%.", "electronic_dielectric_constant": 3.55, "static_dielectric_constant": 5.61, "mean_born_charges_e": {"B": 1.73, "H": -0.36, "N": -2.16, "Si": 2.68}}, "notes_on_the_results": {"remarks": ["The cells together hold free molecules, which a real film might lose: 1 H6Si2."]}, "run_times": ["r²SCAN+rVV10 relaxation, perturbation theory with a field and Allen–Feldman sums in our DFT code, 6 runs (127 to 132 atoms): 744 to 873 s each on 16 vCPUs (AMD EPYC)."]}